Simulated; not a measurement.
{"material": "amorphous C₄₀Si₃₈N₂₂ at 2.234 g/cm³", "nominal_atomic_percent": {"C": 40.0, "N": 22.0, "Si": 38.0}, "how_its_cells_were_made": "Learned potentials (NEPs) cooled 6 melts of about 100 atoms (starting temperature 3500 to 3900 K) at 7.7 to 34 K/ps, at the stated density. Of several coolings of each, the amorphous one of lowest energy was annealed by the learned potential PET-MAD. The amorphous ones were 6 from NEP89. VASP, in r²SCAN+rVV10 without spin, then relaxed each glass's atoms at 0 K. Springs hindered gas molecules from forming while it was hot. The density is an input. So fast a quench leaves far more dangling bonds than a real film has, and the composition may really crystallise or unmix.", "cell": "Number 6 of 6. One cell's values scatter about the glass's.", "atoms_in_the_cell": {"C": 40, "N": 22, "Si": 38}, "structure": {"method": "A learned potential's quench, last relaxed in r²SCAN+rVV10 by our DFT code.", "cubic_cell_side_angstrom": 11.132, "positions_angstrom": {"C": [[6.31, 0.16, 5.86], [10.7, 1.13, 3.25], [7.08, 9.78, 3.63], [4.31, 8.05, 9.68], [0.86, 6.86, 0.14], [1.48, 7.5, 10.12], [9.9, 4.7, 9.16], [2.07, 1.52, 7.7], [5.34, 1.02, 0.39], [1.65, 10.48, 5.33], [5.39, 8.36, 8.89], [1.15, 2.82, 9.82], [1.51, 2.15, 8.81], [0.94, 5.38, 0.07], [4.35, 2.47, 6.81], [10.74, 0.12, 7.18], [6.38, 10.02, 6.37], [10.54, 1.39, 6.73], [7.56, 2.89, 7.13], [6.06, 1.52, 2.86], [9.56, 1.26, 3.88], [7.9, 9.24, 2.83], [8.96, 8.77, 2.17], [3.23, 4.7, 5.46], [11.09, 4.27, 6.82], [5.81, 0.73, 8.69], [8.95, 6.29, 2.6], [4.27, 0.9, 8.8], [8.4, 1.47, 4.44], [10.26, 3.98, 7.99], [3.56, 8.12, 4.35], [8.44, 5.8, 1.48], [2.02, 5.46, 5.06], [1.8, 2.43, 4.62], [5.65, 1.2, 1.65], [7.97, 5.46, 0.31], [4.28, 6.43, 9.97], [9.63, 7.57, 2.25], [4.76, 8.19, 4.71], [3.6, 1.61, 7.78]], "N": [[6.35, 3.49, 9.94], [0.45, 7.17, 7.32], [2.8, 3.58, 1.04], [2.78, 10.31, 11.05], [9.43, 0.34, 0.7], [10.38, 9.19, 9.05], [0.23, 9.51, 1.06], [7.31, 5.8, 8.79], [9.25, 1.12, 9.09], [7.17, 4.17, 4.19], [2.09, 10.67, 2.81], [9.98, 2.75, 0.36], [7.39, 7.13, 4.99], [5.34, 5.07, 7.65], [5.58, 4.18, 1.76], [1.1, 1.15, 0.92], [1.34, 7.92, 3.11], [2.47, 5.26, 8.0], [4.83, 5.74, 0.04], [2.95, 5.74, 2.32], [1.88, 9.53, 8.34], [8.0, 9.72, 8.8]], "Si": [[4.06, 4.85, 1.33], [9.3, 2.29, 7.78], [10.03, 4.48, 5.18], [1.3, 0.64, 4.03], [6.55, 8.54, 5.05], [1.43, 10.73, 7.11], [8.93, 8.57, 9.84], [10.87, 3.93, 10.51], [8.71, 6.03, 9.76], [0.87, 2.5, 6.34], [0.94, 4.1, 3.99], [6.72, 4.2, 8.32], [0.32, 7.9, 1.7], [3.74, 0.62, 10.6], [6.09, 1.64, 7.06], [6.27, 4.7, 0.16], [1.58, 10.63, 1.17], [2.43, 5.93, 9.6], [8.14, 3.16, 5.27], [6.51, 1.72, 10.23], [2.65, 9.05, 9.86], [2.07, 9.36, 3.97], [1.64, 4.69, 1.74], [6.9, 0.44, 4.11], [5.82, 3.38, 3.3], [2.47, 6.7, 3.69], [3.68, 3.02, 4.97], [8.1, 5.8, 4.31], [1.17, 5.76, 6.84], [5.7, 6.48, 8.65], [9.67, 9.79, 0.69], [8.83, 1.54, 10.72], [0.61, 8.3, 8.49], [2.24, 2.2, 0.16], [3.83, 4.49, 7.13], [6.35, 9.97, 8.29], [9.53, 10.59, 8.45], [10.61, 1.45, 1.39]]}}, "density": {"method": "It's an input.", "g_per_cm3": 2.23}, "pressure": {"method": "The static pressure at that density, in r²SCAN+rVV10 by our DFT code.", "known_error": "It was within 1.5 GPa of VASP's in 19 films. It depends on the quench, and isn't a prediction of a deposited film's stress.", "gpa": -7.0}, "thermal_conductivity": {"method": "Calculated by the harmonic theory of Allen and Feldman, in r²SCAN+rVV10 without spin, by our plane-wave PAW DFT code. That relaxed the cell's atoms again at its volume, to 0.003 eV/Å, and found its force constants by perturbation theory, at 500 eV and the k-point (¼, ¼, ¼). They were interpolated to 4×4×4 wavevectors. The long-ranged forces of the Born charges are left out in this cell, where the filled and empty levels at that k-point, which may be a defect's, lie within 0.5 eV, and the levels there are smeared by 0.05 eV. A mode's diffusivity sums its couplings to the others by the heat flux, and we gave that sum's delta function a Gaussian's standard deviation of 1.7 meV, which is four spacings of the lower half of the modes. The modes have Bose–Einstein statistics, and the structure is frozen at every temperature. Anharmonicity, the long free paths of sound waves, any electrons' heat and a film's interfaces are left out.", "known_error": "It failed its check, and can read far too low. For 17 films of silicon nitride, silicon and carbon at room temperature, it gave a median 0.7 of the measured value, and 0.4 to 1.0 for eight in ten. It told them apart no better than one constant does. Hydrogenated silicon came out at a third of the measured value, and a bulk diamond-like carbon at under a tenth. Three carbon films read 0.8 to 1.5 at room temperature, and 0.4 to 0.9 at 100 K.", "cautions": ["Some of these results are doubtful; see the notes after them."], "at_300_k_w_per_m_k": 1.01, "along_x_y_and_z_at_300_k_w_per_m_k": [0.962, 1.1, 0.966], "by_temperature_w_per_m_k": {"100 K": 0.433, "150 K": 0.663, "200 K": 0.824, "250 K": 0.933, "300 K": 1.01, "400 K": 1.1, "500 K": 1.15, "600 K": 1.18}, "notes_on_the_results": {"cautions": ["In this cell, halving or doubling the Gaussian changes the value at 100 K by 18%."]}}, "notes_on_the_results": {"remarks": ["The cells that count have small voids, as 2% of their volume lies over 2.5 Å from any atom."]}, "run_times": ["r²SCAN+rVV10 relaxation, perturbation theory and Allen–Feldman sums in our DFT code (100 atoms): 476 s on 16 vCPUs (AMD EPYC)."]}